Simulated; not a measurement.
{"formula": "C22H18Br4O4", "space_group": "C2/m", "property": "electric field gradients and quadrupole couplings", "method": {"name": "r²SCAN+rVV10", "program": "dft", "known_error": "In our tests on 74 crystals, 83 quadrupole couplings of various elements lay typically 10% from the measured ones, and within 25% four times in five, though small ones can be far off."}, "notes": ["The gradients are for atoms at rest. Vzz is the tensor's principal value of largest size. A coupling is the size of eQVzz/h, for the isotope's tabulated quadrupole moment Q (Stone, IAEA, INDC(NDS)-0833, 2021). A site's number counts its element's sites in the structure's order.", "Our tests had no ²H. Where water or a CH₃, NH₃ or NH₄ group turns, a measured coupling is an average, and can be far smaller."], "caution": "Some of these results are doubtful; see the notes after them.", "structure": {"cell": {"a": 19.473, "b": 6.254, "c": 9.008, "beta": 108.95}, "sites": [["C", "4i", 0.0254, 0, 0.3689], ["C", "4i", 0.0472, 0, 0.6569], ["C", "4i", 0.0784, 0, 0.5286], ["C", "4i", 0.2845, 0, 0.1387], ["C", "4i", 0.3104, 0, 0.4295], ["C", "4i", 0.3277, 0, 0.719], ["C", "4i", 0.3372, 0, 0.3018], ["C", "4i", 0.3576, 0, 0.5855], ["C", "4i", 0.4111, 0, 0.3317], ["C", "4i", 0.4315, 0, 0.6095], ["C", "4i", 0.461, 0, 0.4856], ["H", "4i", 0.2177, 0, 0.4764], ["H", "4i", 0.3126, 0, 0.0519], ["H", "4i", 0.3718, 0, 0.8308], ["H", "4i", 0.4304, 0, 0.2317], ["H", "4i", 0.4671, 0, 0.7301], ["H", "8j", 0.2059, 0.3588, 0.2849], ["H", "8j", 0.2507, 0.3594, 0.8809], ["O", "4i", 0.1445, 0, 0.5552], ["O", "4i", 0.2381, 0, 0.3903], ["Br", "4i", 0.0639, 0, 0.2037], ["Br", "4i", 0.1161, 0, 0.8592]], "relaxed_in": "r²SCAN+rVV10", "starting_structure": "a measured one from the Crystallography Open Database"}, "values": {"sites": {"C1": {"Vzz_1e21_V_per_m2": -2.52, "asymmetry": 0.74}, "C2": {"Vzz_1e21_V_per_m2": -2.64, "asymmetry": 0.91}, "C3": {"Vzz_1e21_V_per_m2": 3.07, "asymmetry": 0.06}, "C4": {"Vzz_1e21_V_per_m2": 0.7, "asymmetry": 0.31}, "C5": {"Vzz_1e21_V_per_m2": -3.65, "asymmetry": 0.14}, "C6": {"Vzz_1e21_V_per_m2": 0.94, "asymmetry": 0.01}, "C7": {"Vzz_1e21_V_per_m2": 2.32, "asymmetry": 0.45}, "C8": {"Vzz_1e21_V_per_m2": 2.2, "asymmetry": 0.38}, "C9": {"Vzz_1e21_V_per_m2": 2.56, "asymmetry": 0.19}, "C10": {"Vzz_1e21_V_per_m2": 2.56, "asymmetry": 0.13}, "C11": {"Vzz_1e21_V_per_m2": 2.53, "asymmetry": 0.27}, "H1": {"Vzz_1e21_V_per_m2": 3.51, "asymmetry": 0.08, "isotope": "2H", "quadrupole_coupling_size_MHz": 0.243, "highest_NQR_line_MHz": 0.187}, "H2": {"Vzz_1e21_V_per_m2": 2.83, "asymmetry": 0.04, "isotope": "2H", "quadrupole_coupling_size_MHz": 0.196, "highest_NQR_line_MHz": 0.148}, "H3": {"Vzz_1e21_V_per_m2": 2.83, "asymmetry": 0.05, "isotope": "2H", "quadrupole_coupling_size_MHz": 0.196, "highest_NQR_line_MHz": 0.149}, "H4": {"Vzz_1e21_V_per_m2": 2.92, "asymmetry": 0.08, "isotope": "2H", "quadrupole_coupling_size_MHz": 0.202, "highest_NQR_line_MHz": 0.155}, "H5": {"Vzz_1e21_V_per_m2": 2.91, "asymmetry": 0.09, "isotope": "2H", "quadrupole_coupling_size_MHz": 0.201, "highest_NQR_line_MHz": 0.155}, "H6": {"Vzz_1e21_V_per_m2": 2.74, "asymmetry": 0.04, "isotope": "2H", "quadrupole_coupling_size_MHz": 0.189, "highest_NQR_line_MHz": 0.144}, "H7": {"Vzz_1e21_V_per_m2": 2.79, "asymmetry": 0.03, "isotope": "2H", "quadrupole_coupling_size_MHz": 0.193, "highest_NQR_line_MHz": 0.146}, "O1": {"Vzz_1e21_V_per_m2": -17.3, "asymmetry": 0.01, "isotope": "17O", "quadrupole_coupling_size_MHz": 10.7, "highest_NQR_line_MHz": 3.21}, "O2": {"Vzz_1e21_V_per_m2": 14.5, "asymmetry": 0.38, "isotope": "17O", "quadrupole_coupling_size_MHz": 8.97, "highest_NQR_line_MHz": 2.62}, "Br1": {"Vzz_1e21_V_per_m2": 80.8, "asymmetry": 0.23, "Vzz_axis": "towards a neighbouring C", "isotope": "79Br", "quadrupole_coupling_size_MHz": 603, "highest_NQR_line_MHz": 304}, "Br2": {"Vzz_1e21_V_per_m2": 79.0, "asymmetry": 0.18, "Vzz_axis": "towards a neighbouring C", "isotope": "79Br", "quadrupole_coupling_size_MHz": 590, "highest_NQR_line_MHz": 297}}}, "ground_state": {"method": "r²SCAN+rVV10", "program": "dft", "energy_above_hull_meV_per_atom": 230, "magnetic_order": "none"}, "notes_on_the_results": {"notes": ["By Löwdin's projections, Br1's p orbital along the axis of Vzz holds 1.16 electrons, and the two across it 1.93 each on average; Br2's p orbital along the axis of Vzz holds 1.17 electrons, and the two across it 1.93 each on average. These counts move charge from anions to cations, so they compare only between sites with like neighbours, and to about 0.03 electron. In our tests such counts followed large changes of a gradient, but not always those of about 10%.", "Where the asymmetry is near 1, Vzz's sign and axis say little.", "The remaining notes are on the crystal's structure and ground state.", "In r²SCAN+rVV10, a gap as narrow as this crystal's is often half the real one, or less."]}, "run_times": {"this_property": ["r²SCAN+rVV10 single point with electric field gradients (48 atoms, 80 k-points): 17 s on 16 vCPUs (AMD EPYC).", "r²SCAN+rVV10 single point (48 atoms, 80 k-points): 29 s on 16 vCPUs (AMD EPYC).", "Together these used 12 vCPU-minutes."]}}